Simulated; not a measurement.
{"formula": "Ti3GeO7", "space_group": "P2_1/m", "property": "dielectric response", "method": {"name": "r²SCAN+U (U = 1.4 eV on Ti) perturbation theory, at 0 K", "program": "dft", "known_error": "In our tests against measurements, in r²SCAN without a U, electronic permittivities over 5, in transition metals' compounds, were typically 16% too high (12 crystals)."}, "notes": ["The indices and the reflectance, at normal incidence, hold well below the gap and above the vibrations, and the polarisability is by Clausius and Mossotti's relation. A single permittivity is a mean over directions, and the single index and the reflectance follow from the mean electronic permittivity. The principal indices are listed lowest first, and the birefringence is their spread.", "Tensors have x along a and y in the plane of a and b, and a Born tensor is that of the atom at its site's listed position, with a row for each direction of the field. An element's sites are numbered in the structure's order.", "The listed frequencies are harmonic, at Γ and transverse, with each degenerate set given once, and a negative one is imaginary. Stability away from Γ wasn't calculated.", "The remaining notes are on the crystal's structure and ground state.", "In our tests on oxides, the gap in r²SCAN with a U missed measured ones by 0.5 eV on average, and was about as often too wide as too narrow."], "values": {"static_permittivity": null, "electronic_permittivity": 5.83, "ionic_permittivity": null, "refractive_index": 2.41, "principal_refractive_indices": [2.368, 2.415, 2.46], "birefringence": 0.093, "reflectance_below_the_gap": 0.172, "electronic_polarisability_Å3_per_formula_unit": 19.1, "static_permittivity_tensor": null, "electronic_permittivity_tensor": [[5.83, 0, -0.03], [0, 6.05, 0], [-0.03, 0, 5.61]], "born_charges_e": [{"site": "Ti1", "mean": 6.29, "tensor": [[5.94, 0, 0.43], [0, 6.72, 0], [0.87, 0, 6.21]]}, {"site": "Ti2", "mean": 5.75, "tensor": [[6.33, 0, -0.38], [0, 5.2, 0], [-0.17, 0, 5.72]]}, {"site": "Ti3", "mean": 5.75, "tensor": [[5.71, 0, 0.39], [0, 6.07, 0], [0.41, 0, 5.47]]}, {"site": "Ge", "mean": 3.15, "tensor": [[2.59, 0, -0.36], [0, 3.8, 0], [-0.44, 0, 3.05]]}, {"site": "O1", "mean": -3.08, "tensor": [[-3.18, 0, 1.27], [0, -1.07, 0], [0.84, 0, -4.99]]}, {"site": "O2", "mean": -3.03, "tensor": [[-1.37, 0, 0.5], [0, -5.1, 0], [0.44, 0, -2.63]]}, {"site": "O3", "mean": -2.91, "tensor": [[-3.57, 0, -0.6], [0, -2.33, 0], [-0.87, 0, -2.83]]}, {"site": "O4", "mean": -2.82, "tensor": [[-5.67, 0, -1.48], [0, -1.11, 0], [-1.6, 0, -1.69]]}, {"site": "O5", "mean": -3.02, "tensor": [[-3.11, 0, -0.29], [0, -2.26, 0], [0.02, 0, -3.67]]}, {"site": "O6", "mean": -2.9, "tensor": [[-2.11, 0, 0.09], [0, -4.29, 0], [0.12, 0, -2.29]]}, {"site": "O7", "mean": -3.18, "tensor": [[-1.57, 0, 0.43], [0, -5.63, 0], [0.39, 0, -2.35]]}], "infrared_active_frequencies_cm-1": [-160, 51, 92, 116, 155, 159, 193, 216, 253, 254, 258, 261, 290, 292, 303, 309, 335, 379, 416, 434, 441, 446, 451, 500, 528, 601, 609, 663, 699, 860], "permittivity_that_each_adds": null, "other_optical_frequencies_cm-1": [-151, 43, 134, 135, 165, 170, 179, 196, 200, 220, 221, 248, 263, 276, 284, 294, 316, 330, 358, 378, 404, 419, 448, 455, 470, 485, 532, 580, 612, 646, 656, 772, 859], "highest_polar_longitudinal_frequency_cm-1": 960}, "structure": {"cell": {"a": 6.537, "b": 3.753, "c": 10.677, "beta": 96.82}, "sites": [["Ti", "2e", 0.0502, 0.25, 0.3936], ["Ti", "2e", 0.193, 0.25, 0.0642], ["Ti", "2e", 0.7417, 0.25, 0.1603], ["Ge", "2e", 0.4714, 0.25, 0.6206], ["O", "2e", 0.0639, 0.25, 0.2171], ["O", "2e", 0.2438, 0.25, 0.8803], ["O", "2e", 0.3475, 0.25, 0.4555], ["O", "2e", 0.4539, 0.25, 0.1275], ["O", "2e", 0.7451, 0.25, 0.334], ["O", "2e", 0.8565, 0.25, 0.9827], ["O", "2e", 0.9681, 0.25, 0.5738]], "relaxed_in": "r²SCAN+U (U = 1.4 eV on Ti)", "starting_structure": "a guess, made by putting other elements into another crystal's structure, and relaxing or resizing it with learned potentials"}, "ground_state": {"method": "r²SCAN+U", "program": "dft", "energy_above_hull_meV_per_atom": 83, "magnetic_order": "none"}, "notes_on_the_results": {"notes": ["The static permittivity is too unsure to count as a result. A vibration at Γ is imaginary, at 160i cm⁻¹, so in r²SCAN+U the crystal would distort, unless zero-point motion or heat holds it. The ions' response holds only at a minimum. Moving the atoms along the vibration at 160i cm⁻¹ would lower the space group to P2_1. From the electrons and the real vibrations alone, the static permittivity would be 35.6 along b, and from 29.3 to 116 in the plane of a and c, with a mean of 60.2. That leaves out a polar vibration that came out imaginary or at zero, so a real crystal's value may be far higher for a field along that vibration's dipole.", "The lowest optical vibration's kinetic energy is 58% Ge and 39% O, and the highest one's 92% O.", "By site, the lowest vibration's kinetic energy is 58% Ge, 21% O5 and 14% O3.", "The structure's symmetry forbids piezoelectricity."]}, "run_times": {"this_property": ["r²SCAN+U DFPT Γ-point phonons, permittivity and Born charges with their ground state (22 atoms, 60 k-points, further k-points of its own for the field's response): 81 s on 16 vCPUs (AMD EPYC)."]}}